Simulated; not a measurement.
{"film": "Ni2Si", "face": "δ-Ni₂Si(100)", "precursor": "Ni(CH2CHCH2)Cp", "co_reactants": ["Si2Cl6", "H2"], "abbreviations": {"CpH": "cyclopentadiene, C5H6", "Cp": "cyclopentadienyl, C5H5"}, "about": "A calculated cycle of thermal atomic layer deposition (ALD), in growth on one face of the film itself, so it says nothing of nucleation on another material. Its values are calculated, and use a measurement only where they say so. The precursor and the process may never have been tried, and volatility wasn't calculated. * marks an adsorbed species, (g) a gas and (s) a solid. Formulas show which atoms are joined, and no multiple bonds.", "caveat": "In rev-vdW-DF2's tests of this slab with Cl, CO and an adatom, a finer k-mesh than the energies' moved an energy of adsorption by up to 0.007 eV (0.5%), a wider cell (where the site was the same) by 0.009 eV (0.7%), and more held layers by 0.07 eV (5.0%), where the percentages are of those energies' mean size. The film is taken to be this form of the crystal, though it may grow in another, or be amorphous.", "series": ["Thermal ALD on δ-Ni₂Si(100) with Si2Cl6 and then H2, in which the metal's precursor changes", "Thermal ALD on δ-Ni₂Si(100) from Ni(CH2CHCH2)Cp, in which the co-reactant changes", "Thermal ALD from Ni(CH2CHCH2)Cp and Si2Cl6 and then H2, in which the film or its face changes"], "conditions": "Ni(CH2CHCH2)Cp at 10 Pa for 2 s, then Si2Cl6 at 100 Pa for 10 s, then H2 at 100 Pa for 10 s, each followed by 5 s in vacuum.", "method": {"slab": "The slab was cut from the crystal at rev-vdW-DF2's lattice (a = 5.016, b = 3.715, c = 7.040 Å), and is 6.9 Å thick, with its lowest 44% of atoms held and Ni outermost. In rev-vdW-DF2 it had the lowest surface energy, by only 1 to 3%, of 57 endings of 9 low-index faces that aren't polar, each in its smallest cell, at chemical potentials midway between those of the film's equilibria with its two neighbouring solids.", "dft": "Plane-wave PAW DFT in our DFT code. Each adsorbed fragment and each step was calculated alone on a slab about 11 to 14 Å wide. Learned potentials proposed poses and paths, and rev-vdW-DF2 gave the structures and the adsorbates' harmonic vibrations. r²SCAN+rVV10, optB88-vdW and RPBE are single points on those. optB88-vdW is close kin to rev-vdW-DF2, so their agreement shows little. RPBE has no dispersion, and can leave a molecule unbound on those structures, which acts as a false barrier to its landing, so its kinetics means little for bulky precursors.", "network": "The steps were listed by rule: the loss of each ligand, the scissions of small fragments, chosen transfers of H and of ligands, and the ways to volatile products. A step outside that list may be faster. A metal complex or silane that any of our cycles doses is taken only in the pose in which it lands, even where a step makes it on the face. Some have a form that is lower by 0.2 to about 2 eV, so such a step can be far too slow. A larger ligand breaks down only by the one or two routes that a rough search with the learned potential PET-MAD found easiest, and takes H in one order. That choice matters: for one Ru precursor, adding other cycles' carbon fragments cut the growth 7 to 600 times, and the precursor's own deposition thousands of times.", "rates": "Harmonic transition-state theory, on the adsorbates' own modes less a saddle's lowest, with those under 50 cm⁻¹ raised to that, and ideal gases with their full entropy. There's no tunnelling, and equivalent paths count once. Diffusion and a molecule's landing in its adsorbed state are assumed to have no barrier. An atom joins or leaves a solid, with no barrier, as a bare adatom. On a flat face a lone one usually lies well above the solid, so the last ligand may leave more easily at a real step or island. A metal atom can also do so with one of the face's O, as at a kink, and in a further run with one halogen. Either can give etching, which may or may not be real. Where DFT's layers of a compound film's own elements, or of Al or Zn, gather into islands, atoms also pass straight between those and the solids, which can speed etching as well as growth, though a step's values are a lone adatom's. Other atoms first have to leave theirs.", "simulation": "Our own mean-field rate equations, with 15 sites a nm² and nothing fitted to measurements, ran from the clean face for up to 100 cycles. Residues can go on building up for thousands, so even a growth that isn't marked as still changing may later fall, or stop. By-products never return, one with a metal, Si or B but no C or H leaves no faster than its vapour pressure in that functional allows (where it isn't also a reactant, and the calculated solids and 100 Pa of O2 can make it up; RPBE's is often many powers of ten above the others', and can give false etching), and the face keeps its structure. In a cycle, residues stay on top and block the face, and a solid that their chemical potentials favour is only noted. The precursor was also run by itself, on the steps that all its cycles on this face share, and once more with its metal's carbides, nitrides, oxides and phosphides free to grow and one atomic layer of the film within reach. Any carbon of its own can also become graphite, with no barrier, in a third such run, and in no other. In those three its own O, and its N except on a nitride, are crowded as its other fragments are. No other solid has a surface of its own, so the model can miss the growth of an oxide that ends a real window. The cycles ended sooner only where they repeated exactly, or were very slow to integrate. Any others are marked as still changing if their deposit varied by over 5% plus 0.005 atoms a nm² in the last 30, unless they swing. A swing's mean can depend on the time steps. The metal and each calculated compound of the film's two elements can grow, with no barrier to nucleation or to mixing, though a bare metal atom reaches a compound only through its pure solid, and one atomic layer of the earlier film can react in each cycle, or in the whole of a reactant's run by itself. Many windows rest on that depth. Si or B that nothing takes up stays adsorbed, so its dose limits itself by assumption. Bare foreign adatoms that are under 1e-20 a site name no solid, unless the face also holds islands of them, or bare carbon chains.", "crowding": "A fragment's binding weakens as in DFT's layers of it, or of one with the same two or more atoms other than H, and steeply beyond the densest, which a small cell can make too sharp for a large ligand. Any other, and NH3, is raised by the layer's spreading pressure times its van der Waals footprint, and if it's volatile by at most its binding. Any attraction in DFT's layers is left out, unless single atoms gather into islands. A gas with a calculated vapour pressure counts as volatile above 1e-4 Pa, a sharp switch that can itself start or stop the growth. Only this cycle's own layers lend their curves, so another cycle on this face may crowd the same fragment differently. A molecule that may lie on top of the layer takes almost no room, so one that evaporates slowly can pile up past a layer. A metal complex's saddle is raised as its reactants are, and any other by the mean of its two sides. There are no hydrogen bonds between unlike species, so NH3 and H2O are hindered too much. In 5678 of our rev-vdW-DF2 calculations of a fragment or a saddle in a layer of another, made after this rule was chosen, the mean rise was 0.52 eV, and 0.80 eV by this rule, whose mean error was 0.50 eV (77% of the rises' mean size). 40% of those layers were of O, CO, Cl or F, and 75% on pure metals. A full layer can jam, since a step's products need their whole size in it, which can give a false lack of growth. Growth can be very sensitive to those sizes: making one residue 7% smaller cut one cycle's a hundredfold, and giving fragments that differ only in H their own sizes, in place of one, moved some onsets by over 200 K, in several functionals alike. The model also assumes that H crowds only H, that bare metal atoms crowd only each other, that a co-reactant's own O, N, halogen, Si, B, Al or Zn species crowd only each other (but for O beside a halide or oxide precursor), and that all the rest crowd each other. In DFT's layers those groups do crowd each other. The assumption stands in for a real layer's defects and for reactions on top of it, so the groups' amounts can add up to more than a real face holds. One further run has a single group. Where a layer was calculated in two cells, and its lone fragment binds more strongly in the wider one than in the narrower, that gain is left out, as is any smaller repulsion."}, "checks_against_measurements": ["This model missed our pass mark against published processes (70% of each outcome right, and temperatures within 50 K, better than guessing their median and 75% in order). So did an earlier version, whose cases guided its changes. It ran at its own doses, on flat faces, and is fitted to no case, but wasn't built blind to any. Growth counted, self-limited or not, at any temperature that the paper tried, unless one foreign solid stayed favoured. The figures are rev-vdW-DF2's. Its new cases are too few for a pass. Of 6 processes that grew the metal, it grew it in 3, but all of those are just old cases with one more dose. In 6 that grew an oxide or a nitride, it grew no metal, but nothing else either. For 7 precursors, its temperatures of decomposition were a mean 219 K from the published ones (42% of the absolute temperature; +162 K with its sign), or 120 K (23%; +40 K) if their carbon can become graphite, against 85 K for guessing their median. Many of the published ones are only upper bounds, and one is disputed. On the old cases, which are no test of the changes, it grew the metal in 19 of the 24 that did (RPBE in 4, and rev-vdW-DF2 in 2 if every adsorbate crowds every other), and wrongly in 3 of the 11 that didn't. It was off by 78 K (16%; +58 K) in 18 lowest reported temperatures of growth, against 47 K for guessing, and by 267 K (50%; +255 K) in 8 of decomposition, or 126 K (24%; +37 K) with graphite, against 86 K. Temperatures outside 50 to 650 °C count as those ends, and without graphite 9 of the 15 precursors didn't decompose below 650 °C. Most of the processes that grew the metal burn the ligands of Ru, Rh or Ir, and none confirms the model's growth from a chloride, or of a silicide or an aluminide.", "Against the tabulated enthalpies of 26 whole reactions of 12 precursors (halides, carbonyls and RuO₄), for each molecule of precursor, the mean absolute error was 1.57 eV (47% of the mean size) in rev-vdW-DF2, 1.59 (47%) in r²SCAN+rVV10, 1.94 (57%) in optB88-vdW and 1.76 (52%) in RPBE. Every one was too far uphill in every method, so the methods' spread doesn't show this error. VASP repeated three of them in all but RPBE, and was a further 0.05 to 0.36 eV uphill (2% to 13% of the error). In rev-vdW-DF2, 93 differences between them of over 0.3 eV (5.1 on average) were 15% off, and 95% had the right sign. So rev-vdW-DF2 missed our pass mark (0.5 eV and 15%). For 3 that burn two precursors' ligands, the mean absolute error was 5.53 eV (8.9% of the mean size) in rev-vdW-DF2, 4.46 (7.1%) in r²SCAN+rVV10, 5.67 (9.1%) in optB88-vdW and 4.88 (7.8%) in RPBE. So rev-vdW-DF2 missed our pass mark (the same).", "Against 15 barriers of small molecules on Ru, Rh, Ir and NiAl, derived from measurements (three are those of functionals that match molecular beams, one of them RPBE), the mean absolute error was 0.41 eV (46% of the mean size) in rev-vdW-DF2, 0.50 (55%) in r²SCAN+rVV10, 0.35 (39%) in optB88-vdW and 0.16 (18%) in RPBE. On average rev-vdW-DF2 put the 7 from the gas 0.56 eV (77%) too low, the 5 splittings on the surface 0.29 eV (31%) too low and the 3 recombinations 0.28 eV (22%) too high. In rev-vdW-DF2, 29 differences between them of over 0.2 eV (0.87 on average) were 58% off, and 86% had the right sign. So rev-vdW-DF2 missed our pass mark (0.2 eV and 25%, with differences under 50% off and 85% right in sign). RPBE met it. Trends between faces are barely tested. No measured case had a halogen, a precursor or a large ligand, or was on Mo or a silicide.", "Against 9 binding energies of H, O and small molecules on Ru, Rh and Ir, derived from measurements, the mean absolute error was 0.33 eV (29% of the mean size) in rev-vdW-DF2, 0.49 (43%) in r²SCAN+rVV10, 0.33 (29%) in optB88-vdW and 0.29 (25%) in RPBE. In rev-vdW-DF2, all of them were too strong. RPBE's error is mostly that of NH₃ and two alkanes, which it binds too weakly or not at all. In rev-vdW-DF2, 7 differences between them of over 0.2 eV (0.61 on average) were 25% off, and 100% had the right sign. So rev-vdW-DF2 missed our pass mark (0.2 eV and 25%, with differences under 50% off and 85% right in sign). Trends between faces are barely tested. No measured case had a halogen, a precursor or a large ligand, or was on Mo or a compound."], "this_network": {"fragments": 88, "steps": {"with a saddle": 127, "with no saddle on their lowest proposed path": 2, "with an estimated top": 2, "dropped, since a fragment of theirs falls apart by itself": 1}, "layers": 15}, "how_steps_are_given": "Each functional's list is the reaction energy and the barrier (electronic, in eV), and log10 of the rate constant per second at 200, 300 and 400 °C. All are for the bare face, and count from reactants that lie apart, so crowding changes them. A rate is the constant times each reactant's coverage, and a landing's is for one site at its dose's pressure. The bonds and the prefactor are rev-vdW-DF2's, and the prefactor goes with the electronic barrier at 300 °C. The lists of fastest steps rank only scissions, chosen transfers and desorption, and not additions or most other reverse steps, which may be faster.", "cycle": {"simulation": "rev-vdW-DF2's at 275 °C", "outcome": "self-limited growth; a dose converts or removes nearly all of the main solid within reach, so the amounts may depend on that assumed depth", "its last cycle's balance for each Ni atom, to two figures, without traces but with side reactions, which an endless supply of gas can make huge": "Ni(CH2CHCH2)Cp(g) + 0.25 Si2Cl6(g) + 1.8 H2(g) → 0.49 Ni2Si(s) + 0.97 CpH(g) + CH3CHCH2(g) + 1.5 HCl(g)", "route": "One closed route along that cycle's net flows, for one unit of Ni2Si. Others run beside it, so its net reaction needn't be the balance.", "net": {"reaction": "2 Ni(CH2CHCH2)Cp(g) + 1/2 Si2Cl6(g) + 7/2 H2(g) → Ni2Si(s) + 2 CpH(g) + 2 CH3CHCH2(g) + 3 HCl(g)", "electronic energy, and free energy at 200, 300 and 400 °C with each gas at 1 bar, in eV": {"rev-vdW-DF2": [-1.41, -2.23, -2.46, -2.68], "r²SCAN+rVV10": [-1.28, -2.1, -2.34, -2.56], "optB88-vdW": [-1.18, -2.0, -2.24, -2.46], "RPBE": [-1.73, -2.56, -2.79, -3.01]}, "agreement": "The functionals agree on the sign at 300 °C, where they differ by up to 0.55 eV, or 22% of its mean size.", "by_other_methods": {"about": "Enthalpy at 298 K, partly from measurement. The gases and the solid's free atoms are in each method, in Gaussians, with rev-vdW-DF2's vibrations. The atoms condense by their elements' measured enthalpies of sublimation (CRC Handbook, 2000), and a compound forms from its elements in rev-vdW-DF2. It has no spin–orbit coupling, whose lowering of a heavy atom would put deposition further downhill. No rate or simulation uses it. Against the tabulated enthalpies of 12 reductions of gaseous halides and oxides by H₂, the mean absolute error was 0.46 eV (20% of the mean size) in ωB97M-V, 0.55 (23%) in ωB97M(2) and 0.35 (15%) in CCSD(T). So ωB97M-V missed our pass mark (0.5 eV and 15%). On the 26 reactions by which the slabs' methods were checked, the mean absolute error was 0.72 eV (21% of the mean size) in ωB97M-V, 0.85 (25%) in ωB97M(2) and 0.32 (9.4%) in CCSD(T). On the 3 that burn ligands, the mean absolute error was 1.68 eV (2.7% of the mean size) in ωB97M-V, 1.68 (2.7%) in ωB97M(2) and 0.32 (2.1%) in CCSD(T) (on the 1 that gave a value). No scored case had Rh or Ir. The double hybrid ωB97M(2) can break down on Ni and Co complexes: it gives 4.0 eV for Ni(CO)4 → Ni + 4 CO, over twice CCSD(T)'s 1.9. No scored case had Co.", "enthalpy_at_25_°C_eV": {"CCSD(T)": -0.58, "ωB97M-V": -2.6, "ωB97M(2)": 1.33}}}, "doses": [{"dose": "Ni(CH2CHCH2)Cp", "sum": "2 Ni(CH2CHCH2)Cp(g) + 4/3 Si* → 2 Ni* + 2/3 CpH(g) + 4/3 cyclo[CH(Si)CHCHCHCH]* + 4/3 CH3CHCH2(g) + 2/3 CHCHC*", "steps": [{"step": "Ni(CH2CHCH2)Cp(g) → Ni(CH2CHCH2)(Cp)*", "times": "2", "rev-vdW-DF2": [-3.25, 0.0, 3.8, 3.8, 3.7], "r²SCAN+rVV10": [-3.56, 0.0, 3.8, 3.8, 3.7], "optB88-vdW": [-3.1, 0.0, 3.8, 3.8, 3.7], "RPBE": [-1.29, 0.0, 3.8, 3.8, 3.7]}, {"step": "Ni(CH2CHCH2)(Cp)* → Ni(CH2CHCH2)* + (Cp)*", "times": "4/3", "rev-vdW-DF2": [-0.08, 0.27, 10.8, 11.3, 11.7], "r²SCAN+rVV10": [-0.08, 0.26, 11.0, 11.4, 11.7], "optB88-vdW": [-0.08, 0.28, 10.7, 11.2, 11.6], "RPBE": [-0.21, 0.19, 11.7, 12.1, 12.3], "bonds_at_the_saddle": "Ni–C 3.15 Å", "log10_prefactor": 13.7}, {"step": "Ni(CH2CHCH2)(Cp)* → Ni(CH2CHCH)(Cp)* + H*", "times": "2/3", "rev-vdW-DF2": [0.17, 0.45, 9.5, 10.0, 10.4], "r²SCAN+rVV10": [0.12, 0.44, 9.6, 10.1, 10.5], "optB88-vdW": [0.26, 0.53, 8.6, 9.3, 9.8], "RPBE": [0.23, 0.53, 8.6, 9.3, 9.8], "bonds_at_the_saddle": "C–H 1.66 Å", "log10_prefactor": 14.0}, {"step": "Ni(CH2CHCH)(Cp)* → Ni(Cp)* + CH2CHCH*", "times": "2/3", "rev-vdW-DF2": [0.05, 0.38, 9.3, 10.0, 10.5], "r²SCAN+rVV10": [0.09, 0.4, 9.1, 9.9, 10.4], "optB88-vdW": [-0.05, 0.37, 9.4, 10.1, 10.6], "RPBE": [-0.13, 0.35, 9.7, 10.3, 10.8], "bonds_at_the_saddle": "Ni–C 2.66 Å", "log10_prefactor": 13.4}, {"step": "(Cp)* + Si* → cyclo[CH(Si)CHCHCHCH]*", "times": "4/3", "rev-vdW-DF2": [-0.32, 0.34, 8.3, 9.0, 9.5], "r²SCAN+rVV10": [-0.57, 0.21, 9.8, 10.2, 10.5], "optB88-vdW": [-0.26, 0.37, 8.0, 8.7, 9.3], "RPBE": [-0.25, 0.37, 8.0, 8.7, 9.3], "bonds_at_the_saddle": "Si–C 2.94 Å", "log10_prefactor": 12.0}, {"step": "Ni(CH2CHCH2)* → Ni* + CH2CHCH2*", "times": "4/3", "rev-vdW-DF2": [0.02, 0.28, 10.0, 10.5, 10.9], "r²SCAN+rVV10": [0.21, 0.4, 8.8, 9.5, 10.0], "optB88-vdW": [-0.09, 0.2, 10.9, 11.3, 11.5], "RPBE": [-0.12, 0.23, 10.6, 11.0, 11.3], "bonds_at_the_saddle": "Ni–C 2.62 Å", "log10_prefactor": 13.0}, {"step": "CH2CHCH* → CHCHCH* + H*", "times": "2/3", "rev-vdW-DF2": [0.05, 0.55, 8.5, 9.3, 9.8], "r²SCAN+rVV10": [-0.02, 0.56, 8.3, 9.1, 9.7], "optB88-vdW": [0.14, 0.6, 7.9, 8.8, 9.5], "RPBE": [0.14, 0.66, 7.2, 8.3, 9.0], "bonds_at_the_saddle": "C–H 1.71 Å", "log10_prefactor": 14.1}, {"step": "CHCHCH* → CHCHC* + H*", "times": "2/3", "rev-vdW-DF2": [0.21, 0.65, 7.5, 8.5, 9.3], "r²SCAN+rVV10": [0.17, 0.62, 7.8, 8.8, 9.4], "optB88-vdW": [0.32, 0.76, 6.3, 7.5, 8.4], "RPBE": [0.3, 0.79, 6.0, 7.2, 8.2], "bonds_at_the_saddle": "C–H 1.74 Å", "log10_prefactor": 14.2}, {"step": "Ni(Cp)* + H* → Ni* + CpH*", "times": "2/3", "note": "Its top is the highest of several saddles.", "rev-vdW-DF2": [-0.03, 0.63, 6.0, 7.1, 8.0], "r²SCAN+rVV10": [0.05, 0.62, 6.1, 7.2, 8.0], "optB88-vdW": [-0.11, 0.69, 5.4, 6.7, 7.5], "RPBE": [-0.15, 0.68, 5.5, 6.7, 7.6], "bonds_at_the_saddle": "Ni–C 2.01 Å, C–H 1.47 Å", "log10_prefactor": 12.7}, {"step": "CpH* → CpH(g)", "times": "2/3", "rev-vdW-DF2": [2.15, 2.15, -4.3, -0.4, 2.2], "r²SCAN+rVV10": [2.41, 2.41, -7.1, -2.7, 0.3], "optB88-vdW": [2.06, 2.06, -3.3, 0.3, 2.9], "RPBE": [0.99, 0.99, 8.1, 9.8, 10.9], "log10_prefactor": 18.5}, {"step": "CH2CHCH2* + H* → CH3CHCH2*", "times": "4/3", "rev-vdW-DF2": [-0.22, 0.45, 8.0, 8.8, 9.4], "r²SCAN+rVV10": [-0.21, 0.44, 8.2, 9.0, 9.6], "optB88-vdW": [-0.3, 0.48, 7.7, 8.6, 9.2], "RPBE": [-0.34, 0.48, 7.7, 8.6, 9.2], "bonds_at_the_saddle": "C–H 1.58 Å", "log10_prefactor": 12.8}, {"step": "CH3CHCH2* → CH3CHCH2(g)", "times": "4/3", "rev-vdW-DF2": [1.38, 1.38, 3.0, 5.4, 7.0], "r²SCAN+rVV10": [1.55, 1.55, 1.2, 3.9, 5.8], "optB88-vdW": [1.37, 1.37, 3.1, 5.5, 7.1], "RPBE": [0.62, 0.62, 11.1, 12.1, 12.7], "log10_prefactor": 17.5}]}, {"dose": "Si2Cl6", "sum": "2 Ni* + 1/2 Si2Cl6(g) + 4/3 cyclo[CH(Si)CHCHCHCH]* → Ni2Si(s) + 4/3 cyclo[CH(SiCl2)CHCHCHCH]* + 1/3 Cl*", "steps": [{"step": "Si2Cl6(g) → Si2Cl6*", "times": "1/2", "rev-vdW-DF2": [-1.1, 0.0, 4.7, 4.7, 4.6], "r²SCAN+rVV10": [-1.34, 0.0, 4.7, 4.7, 4.6], "optB88-vdW": [-1.19, 0.0, 4.7, 4.7, 4.6], "RPBE": [0.27, 0.27, -3.3, -2.6, -2.0]}, {"step": "Si2Cl6* → 2 SiCl3*", "times": "1/2", "note": "Its top isn't a converged saddle, but is held where a learned potential's was.", "rev-vdW-DF2": [-2.08, 0.31, 9.7, 10.3, 10.7], "r²SCAN+rVV10": [-2.19, 0.42, 8.5, 9.3, 9.8], "optB88-vdW": [-1.97, 0.37, 9.1, 9.8, 10.2], "RPBE": [-1.87, 0.57, 7.0, 8.0, 8.7], "log10_prefactor": 13.0}, {"step": "SiCl3* → SiCl2* + Cl*", "rev-vdW-DF2": [-0.22, 0.22, 10.3, 10.7, 10.9], "r²SCAN+rVV10": [-0.31, 0.11, 11.4, 11.6, 11.7], "optB88-vdW": [-0.08, 0.37, 8.7, 9.3, 9.8], "RPBE": [-0.03, 0.39, 8.4, 9.1, 9.6], "bonds_at_the_saddle": "Si–Cl 2.92 Å", "log10_prefactor": 12.6}, {"step": "SiCl2* → SiCl* + Cl*", "rev-vdW-DF2": [-0.13, 0.1, 11.6, 11.8, 11.9], "r²SCAN+rVV10": [-0.01, 0.17, 10.9, 11.2, 11.4], "optB88-vdW": [-0.16, 0.09, 11.8, 11.9, 12.0], "RPBE": [-0.35, 0.09, 11.7, 11.9, 12.0], "bonds_at_the_saddle": "Si–Cl 2.75 Å", "log10_prefactor": 12.7}, {"step": "SiCl* → Cl* + Si*", "rev-vdW-DF2": [-0.21, 0.32, 8.9, 9.5, 9.9], "r²SCAN+rVV10": [-0.26, 0.32, 9.0, 9.6, 10.0], "optB88-vdW": [-0.17, 0.35, 8.6, 9.2, 9.7], "RPBE": [0.03, 0.52, 6.8, 7.8, 8.4], "bonds_at_the_saddle": "Si–Cl 2.28 Å", "log10_prefactor": 12.3}, {"step": "cyclo[CH(Si)CHCHCHCH]* + Cl* → cyclo[CH(SiCl)CHCHCHCH]*", "times": "4/3", "note": "Its lowest proposed path had no saddle. Any further barrier is the height of a pose on that path over the lowest one.", "rev-vdW-DF2": [0.34, 0.34, 8.8, 9.5, 9.9], "r²SCAN+rVV10": [0.45, 0.45, 7.6, 8.5, 9.1], "optB88-vdW": [0.29, 0.29, 9.4, 9.9, 10.3], "RPBE": [0.27, 0.27, 9.6, 10.1, 10.5], "log10_prefactor": 12.5}, {"step": "cyclo[CH(SiCl)CHCHCHCH]* + Cl* → cyclo[CH(SiCl2)CHCHCHCH]*", "times": "4/3", "rev-vdW-DF2": [0.06, 0.34, 8.9, 9.5, 10.0], "r²SCAN+rVV10": [0.13, 0.47, 7.5, 8.4, 9.0], "optB88-vdW": [-0.07, 0.2, 10.3, 10.7, 11.0], "RPBE": [0.03, 0.33, 8.9, 9.5, 10.0], "bonds_at_the_saddle": "Si–Cl 3.01 Å", "log10_prefactor": 12.5}, {"step": "Ni* → Ni(s)", "times": "2", "reaction_energy_eV": {"rev-vdW-DF2": -0.06, "r²SCAN+rVV10": -0.2, "optB88-vdW": -0.02, "RPBE": 0.08}}, {"step": "Ni(s) + Si* → NiSi(s)", "reaction_energy_eV": {"rev-vdW-DF2": -0.54, "r²SCAN+rVV10": -0.59, "optB88-vdW": -0.5, "RPBE": -0.42}}, {"step": "2 NiSi(s) → Ni2Si(s) + Si*", "times": "1/2", "reaction_energy_eV": {"rev-vdW-DF2": -0.07, "r²SCAN+rVV10": -0.05, "optB88-vdW": -0.05, "RPBE": -0.2}}, {"step": "3/2 Ni(s) + Si* → 1/2 Ni3Si2(s)", "times": "2/3", "reaction_energy_eV": {"rev-vdW-DF2": -0.82, "r²SCAN+rVV10": -0.9, "optB88-vdW": -0.74, "RPBE": -0.71}}, {"step": "2 Ni3Si2(s) → 3 Ni2Si(s) + Si*", "times": "1/6", "reaction_energy_eV": {"rev-vdW-DF2": -0.19, "r²SCAN+rVV10": -0.08, "optB88-vdW": -0.22, "RPBE": -0.27}}]}, {"dose": "H2", "sum": "4/3 cyclo[CH(SiCl2)CHCHCHCH]* + 2/3 CHCHC* + 7/2 H2(g) + 1/3 Cl* → 4/3 CpH(g) + 2/3 CH3CHCH2(g) + 3 HCl(g) + 4/3 Si*", "steps": [{"step": "cyclo[CH(SiCl2)CHCHCHCH]* → cyclo[CH(SiCl)CHCHCHCH]* + Cl*", "times": "4/3", "rev-vdW-DF2": [-0.06, 0.28, 9.8, 10.3, 10.6], "r²SCAN+rVV10": [-0.13, 0.34, 9.1, 9.7, 10.2], "optB88-vdW": [0.07, 0.27, 9.9, 10.4, 10.7], "RPBE": [-0.03, 0.3, 9.5, 10.1, 10.5], "bonds_at_the_saddle": "Si–Cl 3.01 Å", "log10_prefactor": 12.7}, {"step": "cyclo[CH(SiCl)CHCHCHCH]* → cyclo[CH(Si)CHCHCHCH]* + Cl*", "times": "4/3", "note": "Its lowest proposed path had no saddle. Any further barrier is the height of a pose on that path over the lowest one.", "rev-vdW-DF2": [-0.34, 0.0, 12.2, 12.2, 12.2], "r²SCAN+rVV10": [-0.45, 0.0, 12.2, 12.2, 12.2], "optB88-vdW": [-0.29, 0.0, 12.1, 12.2, 12.2], "RPBE": [-0.27, 0.0, 12.1, 12.1, 12.1], "log10_prefactor": 12.2}, {"step": "cyclo[CH(Si)CHCHCHCH]* → (Cp)* + Si*", "times": "4/3", "rev-vdW-DF2": [0.32, 0.67, 6.6, 7.9, 8.7], "r²SCAN+rVV10": [0.57, 0.78, 5.4, 6.9, 7.9], "optB88-vdW": [0.26, 0.63, 7.0, 8.2, 9.0], "RPBE": [0.25, 0.62, 7.1, 8.3, 9.1], "bonds_at_the_saddle": "Si–C 2.94 Å", "log10_prefactor": 13.7}, {"step": "H2(g) → H2*", "times": "7/2", "rev-vdW-DF2": [-0.58, 0.0, 5.8, 5.7, 5.7], "r²SCAN+rVV10": [-0.73, 0.0, 5.8, 5.7, 5.7], "optB88-vdW": [-0.52, 0.0, 5.8, 5.7, 5.7], "RPBE": [-0.37, 0.0, 5.8, 5.7, 5.7]}, {"step": "H2* → 2 H*", "times": "7/2", "rev-vdW-DF2": [0.04, 0.44, 9.3, 10.0, 10.5], "r²SCAN+rVV10": [0.05, 0.41, 9.6, 10.2, 10.7], "optB88-vdW": [0.09, 0.48, 8.9, 9.6, 10.2], "RPBE": [0.01, 0.48, 8.9, 9.7, 10.2], "bonds_at_the_saddle": "H–H 1.59 Å", "log10_prefactor": 13.9}, {"step": "(Cp)* + H* → CpH*", "times": "4/3", "rev-vdW-DF2": [-0.37, 0.68, 5.1, 6.4, 7.3], "r²SCAN+rVV10": [-0.43, 0.64, 5.4, 6.7, 7.5], "optB88-vdW": [-0.43, 0.73, 4.6, 5.9, 6.9], "RPBE": [-0.46, 0.71, 4.7, 6.1, 7.0], "bonds_at_the_saddle": "C–H 1.59 Å", "log10_prefactor": 12.3}, {"step": "CpH* → CpH(g)", "times": "4/3", "values": "as above"}, {"step": "CHCHC* + H* → CHCHCH*", "times": "2/3", "rev-vdW-DF2": [-0.21, 0.43, 8.6, 9.4, 10.0], "r²SCAN+rVV10": [-0.17, 0.46, 8.3, 9.2, 9.8], "optB88-vdW": [-0.32, 0.44, 8.4, 9.3, 9.9], "RPBE": [-0.3, 0.49, 7.9, 8.9, 9.5], "bonds_at_the_saddle": "C–H 1.74 Å", "log10_prefactor": 13.2}, {"step": "CHCHCH* + H* → CH2CHCH*", "times": "2/3", "rev-vdW-DF2": [-0.05, 0.5, 7.6, 8.6, 9.3], "r²SCAN+rVV10": [0.02, 0.58, 6.8, 7.9, 8.7], "optB88-vdW": [-0.14, 0.45, 8.1, 9.0, 9.6], "RPBE": [-0.14, 0.52, 7.4, 8.4, 9.1], "bonds_at_the_saddle": "C–H 1.71 Å", "log10_prefactor": 13.0}, {"step": "Cl* + H* → HCl*", "times": "3", "rev-vdW-DF2": [1.07, 1.12, 2.1, 4.2, 5.7], "r²SCAN+rVV10": [1.16, 1.21, 1.1, 3.4, 5.0], "optB88-vdW": [1.04, 1.11, 2.3, 4.4, 5.9], "RPBE": [0.94, 1.0, 3.4, 5.3, 6.7], "bonds_at_the_saddle": "Cl–H 1.34 Å", "log10_prefactor": 14.1}, {"step": "HCl* → HCl(g)", "times": "3", "rev-vdW-DF2": [0.49, 0.49, 9.5, 10.2, 10.7], "r²SCAN+rVV10": [0.6, 0.6, 8.3, 9.2, 9.9], "optB88-vdW": [0.49, 0.49, 9.5, 10.2, 10.7], "RPBE": [0.12, 0.12, 13.0, 13.1, 13.1], "log10_prefactor": 14.5}, {"step": "Ni(CH2CHCH2)(Cp)* → Ni(Cp)* + CH2CHCH2*", "times": "2/3", "rev-vdW-DF2": [-0.4, 0.18, 11.0, 11.3, 11.6], "r²SCAN+rVV10": [-0.34, 0.22, 10.6, 11.0, 11.3], "optB88-vdW": [-0.49, 0.14, 11.4, 11.7, 11.9], "RPBE": [-0.64, 0.14, 11.4, 11.6, 11.9], "bonds_at_the_saddle": "Ni–C 2.07 Å", "log10_prefactor": 12.9}, {"step": "Ni(Cp)* + CH2CHCH* → Ni(CH2CHCH)(Cp)*", "times": "2/3", "rev-vdW-DF2": [-0.05, 0.33, 9.8, 10.3, 10.6], "r²SCAN+rVV10": [-0.09, 0.31, 10.0, 10.4, 10.8], "optB88-vdW": [0.05, 0.43, 8.7, 9.4, 9.9], "RPBE": [0.13, 0.48, 8.2, 9.0, 9.5], "bonds_at_the_saddle": "Ni–C 2.66 Å", "log10_prefactor": 13.2}, {"step": "Ni(CH2CHCH)(Cp)* + H* → Ni(CH2CHCH2)(Cp)*", "times": "2/3", "rev-vdW-DF2": [-0.17, 0.28, 10.0, 10.5, 10.8], "r²SCAN+rVV10": [-0.12, 0.32, 9.5, 10.1, 10.5], "optB88-vdW": [-0.26, 0.27, 10.1, 10.6, 10.9], "RPBE": [-0.23, 0.31, 9.6, 10.2, 10.6], "bonds_at_the_saddle": "C–H 1.66 Å", "log10_prefactor": 12.9}, {"step": "CH2CHCH2* + H* → CH3CHCH2*", "times": "2/3", "values": "as above"}, {"step": "CH3CHCH2* → CH3CHCH2(g)", "times": "2/3", "values": "as above"}]}]}, "competing_reactions": {"fastest_steps_of_each_reactant_and_ligand": {"Ni(CH2CHCH2)(Cp)*": [{"step": "Ni(CH2CHCH2)(Cp)* → Ni(CH2CHCH2)* + (Cp)*", "values": "as above"}, {"step": "Ni(CH2CHCH2)(Cp)* → Ni(Cp)* + CH2CHCH2*", "values": "as above"}, {"step": "Ni(CH2CHCH2)(Cp)* → Ni(CH2CHCH)(Cp)* + H*", "values": "as above"}, {"step": "Ni(CH2CHCH2)(Cp)* → Ni(CH2CHCH2)Cp(g)", "rev-vdW-DF2": [3.25, 3.25, -15.7, -9.7, -5.5], "r²SCAN+rVV10": [3.56, 3.56, -19.0, -12.4, -7.8], "optB88-vdW": [3.1, 3.1, -14.1, -8.4, -4.4], "RPBE": [1.29, 1.29, 5.2, 7.6, 9.2], "log10_prefactor": 18.9}], "Si2Cl6*": [{"step": "Si2Cl6* → 2 SiCl3*", "values": "as above"}, {"step": "Si2Cl6* → SiCl2SiCl3* + Cl*", "rev-vdW-DF2": [-1.62, 0.27, 9.5, 10.0, 10.3], "r²SCAN+rVV10": [-1.72, 0.32, 8.9, 9.5, 9.9], "optB88-vdW": [-1.48, 0.31, 9.1, 9.6, 10.0], "RPBE": [-1.23, 0.45, 7.6, 8.4, 9.0], "bonds_at_the_saddle": "Cl–Si 2.10 Å", "log10_prefactor": 12.3}, {"step": "Si2Cl6* → Si2Cl6(g)", "rev-vdW-DF2": [1.1, 1.1, 6.4, 8.3, 9.5], "r²SCAN+rVV10": [1.34, 1.34, 3.8, 6.1, 7.7], "optB88-vdW": [1.19, 1.19, 5.5, 7.5, 8.9], "RPBE": [-0.27, 0.0, 13.0, 13.1, 13.1], "log10_prefactor": 17.9}], "H2*": [{"step": "H2* → 2 H*", "values": "as above"}, {"step": "H2* → H2(g)", "rev-vdW-DF2": [0.58, 0.58, 9.0, 9.9, 10.6], "r²SCAN+rVV10": [0.73, 0.73, 7.4, 8.6, 9.5], "optB88-vdW": [0.52, 0.52, 9.7, 10.5, 11.1], "RPBE": [0.37, 0.37, 11.2, 11.7, 12.1], "log10_prefactor": 15.0}], "CH2CHCH2*": [{"step": "CH2CHCH2* → CH2CHCH* + H*", "rev-vdW-DF2": [0.63, 0.92, 4.5, 5.9, 7.0], "r²SCAN+rVV10": [0.54, 0.92, 4.5, 5.9, 7.0], "optB88-vdW": [0.7, 0.98, 3.8, 5.3, 6.5], "RPBE": [0.73, 1.1, 2.5, 4.3, 5.6], "bonds_at_the_saddle": "C–H 1.99 Å", "log10_prefactor": 14.0}, {"step": "CH2CHCH2* → CH2CCH2* + H*", "rev-vdW-DF2": [0.74, 1.2, 1.6, 3.5, 4.9], "r²SCAN+rVV10": [0.72, 1.16, 2.0, 3.9, 5.2], "optB88-vdW": [0.85, 1.36, -0.1, 2.1, 3.7], "RPBE": [0.84, 1.43, -0.9, 1.5, 3.1], "bonds_at_the_saddle": "C–H 1.89 Å", "log10_prefactor": 14.1}, {"step": "CH2CHCH2* → CH2CH* + CH2*", "rev-vdW-DF2": [0.84, 1.21, 0.1, 2.2, 3.8], "r²SCAN+rVV10": [0.72, 1.18, 0.4, 2.5, 4.0], "optB88-vdW": [0.83, 1.28, -0.6, 1.6, 3.3], "RPBE": [0.9, 1.32, -1.1, 1.3, 2.9], "bonds_at_the_saddle": "C–C 2.10 Å", "log10_prefactor": 12.9}], "(Cp)*": [{"step": "(Cp)* → cyclo[CCHCHCHCH]* + H*", "rev-vdW-DF2": [0.65, 1.02, 2.5, 4.3, 5.6], "r²SCAN+rVV10": [0.5, 0.87, 4.2, 5.7, 6.7], "optB88-vdW": [0.74, 1.11, 1.6, 3.5, 4.9], "RPBE": [0.62, 1.07, 2.0, 3.9, 5.2], "bonds_at_the_saddle": "C–H 1.82 Å", "log10_prefactor": 13.3}, {"step": "(Cp)* → CHCHCHCHCH*", "rev-vdW-DF2": [0.86, 1.07, 1.0, 2.9, 4.3], "r²SCAN+rVV10": [0.86, 1.11, 0.6, 2.6, 4.0], "optB88-vdW": [0.87, 1.1, 0.7, 2.7, 4.1], "RPBE": [0.92, 1.13, 0.4, 2.4, 3.9], "bonds_at_the_saddle": "C–C 2.09 Å", "log10_prefactor": 12.4}]}, "the_precursor_alone": {"about": "One dose and purge of the precursor on the clean face at 400 °C, in rev-vdW-DF2's simulation.", "gases_given_off_less_taken_up_per_nm2": {"H2(g)": 5.1, "Ni(CH2CHCH2)Cp(g)": -2.6, "CpH(g)": 0.13, "CH3CHCH2(g)": 0.086}, "left_on_each_nm2": {"CHCHC*": 2.2, "cyclo[CCCHCHCH]*": 1.6, "Ni*": 1.5, "cyclo[CH(Si)CHCHCHCH]*": 0.99}, "one_of_its_routes": "Ni(CH2CHCH2)Cp(g) → Ni* + cyclo[CCCHCHCH]* + CHCHC* + 5/2 H2(g)", "steps": [{"step": "Ni(CH2CHCH2)Cp(g) → Ni(CH2CHCH2)(Cp)*", "values": "as above"}, {"step": "Ni(CH2CHCH2)(Cp)* → Ni(CH2CHCH)(Cp)* + H*", "values": "as above"}, {"step": "Ni(CH2CHCH)(Cp)* → Ni(Cp)* + CH2CHCH*", "values": "as above"}, {"step": "Ni(Cp)* → Ni(cyclo[CCHCHCHCH])* + H*", "rev-vdW-DF2": [0.58, 0.79, 6.1, 7.2, 8.1], "r²SCAN+rVV10": [0.54, 0.74, 6.5, 7.6, 8.4], "optB88-vdW": [0.72, 0.96, 4.2, 5.8, 6.8], "RPBE": [0.68, 0.96, 4.2, 5.7, 6.8], "bonds_at_the_saddle": "C–H 1.91 Å", "log10_prefactor": 14.2}, {"step": "Ni(cyclo[CCHCHCHCH])* → Ni* + cyclo[CCHCHCHCH]*", "rev-vdW-DF2": [0.41, 0.71, 4.7, 6.1, 7.0], "r²SCAN+rVV10": [0.43, 0.78, 4.0, 5.4, 6.5], "optB88-vdW": [0.34, 0.64, 5.4, 6.7, 7.5], "RPBE": [0.25, 0.64, 5.5, 6.7, 7.6], "bonds_at_the_saddle": "Ni–C 3.31 Å", "log10_prefactor": 12.3}, {"step": "cyclo[CCHCHCHCH]* → cyclo[CCCHCHCH]* + H*", "rev-vdW-DF2": [0.2, 0.76, 6.9, 8.1, 8.9], "r²SCAN+rVV10": [0.19, 0.83, 6.1, 7.4, 8.3], "optB88-vdW": [0.21, 0.79, 6.6, 7.8, 8.7], "RPBE": [0.29, 0.81, 6.4, 7.7, 8.5], "bonds_at_the_saddle": "C–H 1.85 Å", "log10_prefactor": 14.8}, {"step": "CH2CHCH* → CHCHCH* + H*", "values": "as above"}, {"step": "CHCHCH* → CHCHC* + H*", "values": "as above"}, {"step": "2 H* → H2*", "times": "5/2", "rev-vdW-DF2": [-0.04, 0.4, 9.3, 10.1, 10.7], "r²SCAN+rVV10": [-0.05, 0.37, 9.7, 10.4, 10.9], "optB88-vdW": [-0.09, 0.4, 9.4, 10.2, 10.7], "RPBE": [-0.01, 0.47, 8.7, 9.6, 10.2], "bonds_at_the_saddle": "H–H 1.59 Å", "log10_prefactor": 13.7}, {"step": "H2* → H2(g)", "times": "5/2", "values": "as above"}]}, "by_thermodynamics": {"about": "Each reactant's most favourable overall reaction by itself or with the film, whatever its rate, among the calculated solids and this network's gases, by rev-vdW-DF2's free energy at 300 °C.", "Ni(CH2CHCH2)Cp": {"reaction": "12/7 Ni2Si(s) + Ni(CH2CHCH2)Cp(g) → 1/7 Ni31Si12(s) + 11/2 C(s) + 5/2 CH4(g)", "electronic energy, and free energy at 200, 300 and 400 °C with each gas at 1 bar, in eV": {"rev-vdW-DF2": [-4.57, -5.32, -5.46, -5.59], "r²SCAN+rVV10": [-4.67, -5.41, -5.55, -5.68], "optB88-vdW": [-4.69, -5.43, -5.57, -5.7], "RPBE": [-3.77, -4.51, -4.65, -4.78]}, "agreement": "The functionals agree on the sign at 300 °C, where they differ by up to 0.92 eV, or 17% of its mean size."}, "Si2Cl6": {"reaction": "1/2 Ni2Si(s) + Si2Cl6(g) → NiSi(s) + 3/2 SiCl4(g)", "electronic energy, and free energy at 200, 300 and 400 °C with each gas at 1 bar, in eV": {"rev-vdW-DF2": [-0.29, -0.54, -0.58, -0.63], "r²SCAN+rVV10": [-0.32, -0.58, -0.62, -0.66], "optB88-vdW": [-0.21, -0.47, -0.51, -0.55], "RPBE": [-0.27, -0.53, -0.57, -0.61]}, "agreement": "The functionals agree on the sign at 300 °C, where they differ by up to 0.11 eV, or 19% of its mean size."}, "H2": "none"}, "decomposition_in_the_gas": {"method": "Single points in Gaussian bases in our DFT code, on PBE0-D3(BJ) structures, for the single steps that a search with the learned potential OrbMol-v2 found likeliest. Saddles have transition-state theory's rates, and bonds that break without one a ceiling, from rejoining at every collision. The rates are for 10 Pa of the vapour in 100 Pa of N2, and are forward ones alone, so less is lost where the products rejoin. Surfaces, chains and routes of several steps aren't counted, and can be far faster. Against 5 measured rates of silanes' and aluminium alkyls' eliminations at high pressure, the rates were off by a mean factor of 18.1 in ωB97M-V, 19.8 in PBE0-D3(BJ) and 86.0 in r²SCAN-D4. As free-energy barriers, in ωB97M-V, 8 differences between them of over 0.2 eV (0.68 on average) were 29% off, and 100% had the right sign. So ωB97M-V missed our pass mark (tenfold, with differences under 50% off and 85% right in sign). No transition metal's rate was checked, nor the slowing at low pressure. These rates aren't in the simulation.", "Ni(CH2CHCH2)Cp": {"fastest_at_400_°C": "Ni(CH2CHCH2)Cp → NiHCp + CH2CCH2", "doubts": ["Some of these results are doubtful; see the notes after them."], "log10 of a ceiling on the calculated channels' forward rate per second at 200, 300 and 400 °C": {"ωB97M-V": [-7.3, -2.6, 0.7], "PBE0-D3(BJ)": [-8.6, -3.6, -0.2], "r²SCAN-D4": [-12.4, -6.8, -2.9], "ωB97M(2)": [-23.1, -15.6, -10.4], "CCSD(T)": [-15.0, -8.9, -4.7]}, "notes_on_the_results": {"doubts": ["The fastest channel, Ni(CH2CHCH2)Cp → NiHCp + CH2CCH2, needs a change of spin, so its real rate may be lower by many powers of ten.", "ωB97M-V's energy of Ni(CH2CHCH2)Cp → NiHCp + CH2CCH2 is 70 kJ/mol below CCSD(T)'s 337 (both electronic), so the main value is unsure.", "The energy of Ni(CH2CHCH2)Cp → NiHCp + CH2CCH2 by ωB97M(2) lies 97 kJ/mol outside the other functionals' 267 to 313 (all electronic). Either side may be wrong."]}}, "Si2Cl6": {"fastest_at_400_°C": "Si2Cl6 → SiCl4 + SiCl2", "log10 of the calculated channels' forward rate per second at 200, 300 and 400 °C": {"ωB97M-V": [-7.2, -3.5, -1.0], "PBE0-D3(BJ)": [-7.7, -3.9, -1.3], "r²SCAN-D4": [-7.7, -4.0, -1.3], "ωB97M(2)": [-8.3, -4.4, -1.7], "CCSD(T)": [-8.8, -4.8, -2.1]}}, "H2": {"fastest_at_400_°C": "H2 → 2 H", "log10 of a ceiling on the calculated channels' forward rate per second at 200, 300 and 400 °C": {"ωB97M-V": [-39.8, -31.6, -25.8], "PBE0-D3(BJ)": [-38.0, -30.1, -24.5], "r²SCAN-D4": [-39.4, -31.3, -25.6], "ωB97M(2)": [-39.8, -31.6, -25.8], "CCSD(T)": [-40.2, -31.9, -26.1]}}}}, "simulated_growth": {"about": "Simulated every 25 °C. Growth is the metal's atoms a nm² in the last cycle, and counts from 0.15. It's unlimited, as in chemical vapour deposition, if it's over 30 or if a dose of the precursor by itself still deposits over a quarter as much after 200 to 1,900 s of it, on the shared steps, which lack any traps or routes that this cycle's add. That deposit may then still be changing, by tenfold or more. What one reactant deposits otherwise is named at about that share, and etching is a net loss of the metal. Such rates assume an endless supply of gas. Self-limited growth needn't be saturated, since the cycle may clear the residues that stop a reactant by itself. A window is where growth is self-limited, the metal's share of the deposit is within 9 at.% of the film's, the precursor doesn't go on depositing with its residues, and no foreign solid is named. One is named only if it's favoured at the end of every dose (in unlimited growth, of the precursor's), among the elements and the incomplete set of compounds, nearly all binary, that were calculated. The face also has to hold over one atom a nm² of each of its foreign elements, even if only in whole ligands, so a solid may be favoured within a window too. Of several, the one that gains most for each of its atoms is named, though another may be more stable. Where the cycles swing, and no solid passes that test in all of them, one that passes it in over half of them is named. All four functionals put every checked deposition from a halide, a carbonyl or RuO4 too far uphill, by about half of its enthalpy's mean size, so a lack of growth, or etching, may be false even where they agree.", "doubt": "Any metal from the precursor by itself grows at this compound face's rates, though it would soon cover the face, so such growth may be false. As the precursor lands, a ligand already lets go of much of its hold on the metal, so its binding includes that, and its first barriers aren't those of the whole molecule. Whether a search finds such a form is partly chance, and can make similar precursors' binding differ by over 2 eV. The precursor's carbon has no sink in the model's main runs, so any that stays shuts the face, and limits the growth by assumption. A lack of deposition by the precursor alone, or a window's upper end, is therefore no sign that it's stable. In the other limit, if its carbon can also become graphite with no barrier, which may be too easy, the precursor alone first goes on depositing at 475 °C in rev-vdW-DF2. Only bare C atoms and chains become graphite, so any other fragments can jam the face, and delay that by over 100 K. In rev-vdW-DF2 at 150 to 400 °C a dose converts or removes nearly all of the main solid in the one layer within reach, so with a deeper reach it might go on. Whether rev-vdW-DF2 has a window rests on which adsorbates are assumed to crowd each other.", "rev-vdW-DF2": {"outcomes": {"50 to 100 °C": "self-limited growth, off the film's composition", "125 °C": "self-limited growth", "150 to 575 °C": "self-limited growth; a dose converts or removes nearly all of the main solid within reach, so the amounts may depend on that assumed depth", "600 to 625 °C": "self-limited growth", "650 °C": "no growth of Ni2Si"}, "°C": [100, 150, 200, 250, 300, 350, 400], "Ni in a cycle": [1.1, 2.0, 2.5, 2.2, 2.5, 2.9, 3.0], "Si in a cycle": [0.04, 1.0, 1.2, 1.1, 1.3, 1.4, 1.5], "Ni from the precursor alone, with no sink for its carbon": [0.011, 0, 0, 0, 0, 0, 0], "Ni from the precursor alone, if its residues can form solids, and its carbon graphite, with no barrier": [0.011, 0, 0, 0, 0, 0, 0.0099], "where_the_layer_swings_from_cycle_to_cycle_so_that_the_last_ones'_mean_is_given": "450 to 525 °C", "C left in broken ligands by its first dose": [12, 15, 18, 19, 19, 20, 20]}, "r²SCAN+rVV10": {"outcomes": {"50 to 200 °C": "self-limited growth, off the film's composition", "225 to 575 °C": "self-limited growth; a dose converts or removes nearly all of the main solid within reach, so the amounts may depend on that assumed depth", "600 to 650 °C": "self-limited growth"}, "°C": [100, 150, 200, 250, 300, 350, 400], "Ni in a cycle": [1.4, 3.9, 4.2, 3.1, 2.5, 2.9, 2.9], "Si in a cycle": [0.024, 0.37, 0.65, 1.5, 1.3, 1.4, 1.5], "Ni from the precursor alone, with no sink for its carbon": [0.0058, 0, 0, 0, 0, 0, 0], "Ni from the precursor alone, if its residues can form solids, and its carbon graphite, with no barrier": [0.0058, 0, 0, 0, 0, 0, 0.011], "where_the_layer_swings_from_cycle_to_cycle_so_that_the_last_ones'_mean_is_given": "475 to 575 °C", "C left in broken ligands by its first dose": [13, 14, 15, 17, 18, 19, 19]}, "optB88-vdW": {"outcomes": {"50 to 125 °C": "self-limited growth, off the film's composition", "150 °C": "self-limited growth", "175 to 550 °C": "self-limited growth; a dose converts or removes nearly all of the main solid within reach, so the amounts may depend on that assumed depth", "575 °C": "self-limited growth", "600 °C": "self-limited growth, off the film's composition", "625 °C": "etching", "650 °C": "etching; a dose converts or removes nearly all of the main solid within reach, so the amounts may depend on that assumed depth"}, "°C": [100, 150, 200, 250, 300, 350, 400], "Ni in a cycle": [0.8, 1.5, 2.3, 2.6, 3.1, 3.1, 3.1], "Si in a cycle": [0.013, 0.61, 1.1, 1.3, 1.5, 1.5, 1.5], "Ni from the precursor alone, with no sink for its carbon": [0.014, 0, 0, 0, 0, 0, 0], "Ni from the precursor alone, if its residues can form solids, and its carbon graphite, with no barrier": [0.014, 0, 0, 0, 0, 0, 0.021], "where_the_layer_swings_from_cycle_to_cycle_so_that_the_last_ones'_mean_is_given": "475 to 525 °C", "C left in broken ligands by its first dose": [11, 15, 19, 21, 21, 21, 21]}, "RPBE": {"outcomes": {"50 to 650 °C": "self-limited growth, off the film's composition"}, "°C": [100, 150, 200, 250, 300, 350, 400], "Ni in a cycle": [1.7, 2.4, 3.9, 3.5, 2.6, 2.1, 1.9], "Si in a cycle": [0, 0, 0, 0, 0, 0, 0], "Ni from the precursor alone, with no sink for its carbon": [0.029, 0, 0, 0, 0, 0, 0], "Ni from the precursor alone, if its residues can form solids, and its carbon graphite, with no barrier": [0.029, 0, 0, 0, 0, 0, 0.0054], "C left in broken ligands by its first dose": [5.8, 9.4, 12, 11, 10, 10, 10]}, "rev-vdW-DF2, if every adsorbate crowds every other": {"50 to 525 °C": "self-limited growth, off the film's composition", "550 °C": "unlimited growth, with solid C favoured", "575 °C": "unlimited growth, with solid C favoured; the precursor by itself deposits more if its residues can form Ni3C (which is unstable to its elements at 300 °C, and so stands for an impure film)", "600 °C": "unlimited growth, off the film's composition, with solid C favoured; the precursor by itself deposits more if its residues can form Ni3C (which is unstable to its elements at 300 °C, and so stands for an impure film)", "625 to 650 °C": "unlimited growth, off the film's composition, with solid C favoured"}, "rev-vdW-DF2, if a metal atom can join or leave the film with one halogen, as at a kink": {"50 to 100 °C": "self-limited growth, off the film's composition", "125 °C": "self-limited growth", "150 to 575 °C": "self-limited growth; a dose converts or removes nearly all of the main solid within reach, so the amounts may depend on that assumed depth", "600 to 625 °C": "self-limited growth", "650 °C": "no growth of Ni2Si"}}, "one_simulated_cycle": {"about": "Cycle 7 of rev-vdW-DF2's simulation at 275 °C, on each nm². Only the largest amounts are given.", "doses": [{"dose": "Ni(CH2CHCH2)Cp", "gases_given_off_less_taken_up": {"H2(g)": 2.7, "Ni(CH2CHCH2)Cp(g)": -2.4, "CpH(g)": 0.68, "CH3CHCH2(g)": 0.2}, "left_after_its_purge": {"CHCHC*": 2.2, "cyclo[CH(Si)CHCHCHCH]*": 1.9, "cyclo[CCCHCHCH]*": 1.7, "Ni*": 1.4, "NiCl*": 0.065}, "change_in_solids": {"Ni2Si(s)": -4.9, "Ni3Si(s)": 2.6, "Ni31Si12(s)": 0.093, "Ni(s)": 0.05, "Ni3Si2(s)": -0.02}}, {"dose": "Si2Cl6", "gases_given_off_less_taken_up": {"Si2Cl6(g)": -0.57, "HCl(g)": 0.029}, "left_after_its_purge": {"CHCHC*": 2.2, "cyclo[CCCHCHCH]*": 1.6, "cyclo[CH(SiCl2)CHCHCHCH]*": 1.2, "Cl*": 0.63, "cyclo[CH(Si)CHCHCHCH]*": 0.61, "cyclo[CH(SiCl)CHCHCHCH]*": 0.15}, "change_in_solids": {"Ni3Si(s)": -2.5, "Ni2Si(s)": 1.1, "Ni31Si12(s)": 0.21, "Ni(s)": -0.049}}, {"dose": "H2", "gases_given_off_less_taken_up": {"H2(g)": -6.7, "HCl(g)": 3.4, "CH3CHCH2(g)": 2.1, "CpH(g)": 1.5, "Ni(CH2CHCH2)Cp(g)": 0.14, "cyclo[CH2CH2CH2CHCH](g)": 0.074}, "left_after_its_purge": {"cyclo[CCCHCHCH]*": 1.9, "Si*": 0.77, "Cl*": 0.088}, "change_in_solids": {"Ni2Si(s)": 4.9, "Ni31Si12(s)": -0.3, "Ni3Si(s)": -0.098, "Ni3Si2(s)": 0.024}}]}, "simulated_window_up_to_400_°C": {"rev-vdW-DF2": "125 to 400 °C", "r²SCAN+rVV10": "225 to 400 °C", "optB88-vdW": "150 to 400 °C", "RPBE": "none", "agreement": "The functionals disagree on whether there is one.", "rev-vdW-DF2, if every adsorbate crowds every other": "none", "rev-vdW-DF2, if a metal atom can join or leave the film with one halogen, as at a kink": "125 to 400 °C", "what the precursor's own deposition leaves of each window if its carbon can also become graphite with no barrier": {"rev-vdW-DF2": "125 to 400 °C", "r²SCAN+rVV10": "225 to 400 °C", "optB88-vdW": "150 to 400 °C"}, "caveat": "Within rev-vdW-DF2's window, a long dose of the precursor by itself favours solid C. It might go on decomposing on that solid, which the model can't show, so a real window may end far lower.", "solids_within_a_cycle": "At 275 °C rev-vdW-DF2 favours solid C after Ni(CH2CHCH2)Cp, by 1.60 eV an atom; and C after Si2Cl6, by 1.66 eV an atom. The model keeps such atoms on top, for another dose to remove, so a real film may be less pure, or that solid.", "self-limited growth, without the window's other conditions": {"rev-vdW-DF2": "50 to 400 °C", "r²SCAN+rVV10": "50 to 400 °C", "optB88-vdW": "50 to 400 °C", "RPBE": "50 to 400 °C"}}}